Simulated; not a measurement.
{"formula": "KCo(HCO2)3", "space_group": "C2/c", "property": "effective masses", "method": {"name": "r²SCAN+U without spin–orbit coupling or phonons, as the bare bands' conductivity masses, averaged over each edge's carriers at 300 K", "program": "The DFT code and BoltzTraP2 26.3.1"}, "notes": ["A carrier's mass is the harmonic mean over directions.", "The distance to the next band is the least at one k-point, among the states within 0.1 eV of the edge.", "A density-of-states mass is that of one band with both spins which would hold as many carriers.", "The moments are held in their order, which a real crystal may have lost at 300 K. Another order, even of nearly the same energy, can halve or double a heavy mass.", "Values are capped at 50 mₑ. A heavier mass is only rough, and the interpolation's noise can make it far too light.", "These masses can depend strongly on the U, and with the same U two codes differed by a quarter in one of our tests. Real carriers in such a crystal may hop as small polarons, which are left out.", "Coordinates of k are in the reciprocal axes of the conventional cell.", "The remaining notes are on the crystal's structure and ground state.", "In our tests on oxides, the gap in r²SCAN with a U missed measured ones by 0.5 eV on average, and was about as often too wide as too narrow.", "r²SCAN+U can choose the wrong magnetic order, or give one to a crystal that really has none."], "caution": "Some of these results are doubtful; see the notes after them.", "structure": {"cell": {"a": 10.752, "b": 8.982, "c": 6.819, "beta": 94.53}, "sites": [["K", "4e", 0, 0.1019, 0.25], ["Co", "4c", 0.25, 0.25, 0], ["H", "4e", 0, 0.6206, 0.25], ["H", "8f", 0.1179, 0.4492, 0.4789], ["C", "4e", 0, 0.7434, 0.25], ["C", "8f", 0.1794, 0.4442, 0.3567], ["O", "8f", 0.07, 0.1912, 0.8785], ["O", "8f", 0.1653, 0.3336, 0.2451], ["O", "8f", 0.2452, 0.9503, 0.6585]], "relaxed_in": "r²SCAN+U (U = 2.3 eV on Co)", "starting_structure": "a measured one from the Crystallography Open Database"}, "values": {"electron_mass_mₑ": 11, "electron_masses_by_direction_mₑ": {"along [101]": 3.9, "at 24° from [10−1]": "over 50", "along b": "over 50"}, "electron_density_of_states_mass_mₑ": 11, "effective_density_of_conduction_states_at_300_K_per_cm3": 9.4e+20, "conduction_bottom_at": "zone-boundary point k = (0.5, 0.5, −0.5)", "distance_to_the_next_conduction_band_of_its_spin_eV": 0.0, "distance_to_the_conduction_bottom_of_the_other_spin_eV": 0.89, "hole_mass_mₑ": 6.2, "hole_masses_by_direction_mₑ": {"at 5° from [101]": 3.0, "along b": 10, "at 20° from [10−1]": 20}, "hole_density_of_states_mass_mₑ": 7.9, "effective_density_of_valence_states_at_300_K_per_cm3": 5.6e+20, "valence_top_at": "zone-boundary point k = (0.5, 0.5, −0.5)", "distance_to_the_next_valence_band_of_its_spin_eV": 0.0, "distance_to_the_valence_top_of_the_other_spin_eV": 0.12}, "ground_state": {"method": "r²SCAN+U", "program": "dft", "energy_above_hull_meV_per_atom": 117, "magnetic_order": "ferromagnetic", "kind_of_order_is_decided_in_this_method": false}, "notes_on_the_results": {"notes": ["Electrons, whose edge lies at the zone-boundary point k = (0.5, 0.5, −0.5): 3.87 mₑ along [101], 69 at 24° from [10−1] and 380 along b, with a harmonic mean of 10.9. Their density-of-states mass, that of one band with both spins which would hold as many carriers as all their valleys do, is 11.2 mₑ. At the edge's own wavevector, the next band of its spin lies 0.15 eV higher. Among the states within 0.1 eV of the edge, that vertical distance falls to zero. The other spin's edge lies about 0.89 eV higher.", "The remaining notes are on the crystal's structure and ground state.", "The lowest calculated mixture of competing phases rests on the fitted energy of Co, with which that metal's compounds are usually off by 0.1 eV for each of its atoms, and seldom by over 0.3. Alloys and other metal-rich compounds of Co are left out in r²SCAN+U, and one of them might lower the mixture.", "The magnetic order is undecided, since the lowest states are too close to rank with confidence.", "The gap depends on the order: in r²SCAN+U and on the same k-points, another state, with opposed spins and no net moment, has a gap that is 0.14 eV wider."], "on_the_method": {"known_error": "We have no test on magnets or on bands as narrow as its electrons' and holes', whose masses depend strongly on the functional and the U, and whose real carriers often hop as small polarons."}}, "run_times": {"this_property": ["r²SCAN+U single point with band energies, 5 runs (28 atoms, 144 k-points, spin-polarised): from 29 s (bands at 55 k-points) to 99 s (bands at 320 k-points) on 16 vCPUs, summing to 6.0 min.", "BoltzTraP2, band interpolation and Boltzmann transport (28 atoms, 10 bands, 586 irreducible k-points): 6 s on 4 vCPUs (AMD EPYC).", "Together these used 96 vCPU-minutes."]}}